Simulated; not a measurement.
{"formula": "OsF6", "space_group": "Pnma", "property": "refractive index and optical absorption", "method": {"name": "r²SCAN+rVV10 by independent particles, moved to HSE06's gap, without excitons, local fields, phonons or spin–orbit coupling", "program": "dft", "known_error": "We have no test on magnets, and in our tests on 54 other crystals with direct gaps over 1.2 eV, it missed the refractive index measured below the gap by 3% on average."}, "notes": ["Spin–orbit coupling, which is left out, may change the gap and this spectrum.", "The onsets share the error of HSE06's gap. In our one test on a magnet of a 4d or 5d metal HSE06's gap was about 2 eV wider than the measured one, and in 44 magnetic insulators of 3d metals it missed by 0.7 eV on average.", "The remaining notes are on the crystal's structure and ground state.", "Without a U, the gap in r²SCAN+rVV10 of a compound with moments on an open d shell can be several times too narrow.", "The magnetic orders were compared without spin–orbit coupling, which is strong on Os, and can change which is lowest.", "r²SCAN+rVV10 can choose the wrong magnetic order, or give one to a crystal that really has none."], "caution": "Some of these results are doubtful; see the notes after them.", "structure": {"cell": {"a": 9.132, "b": 8.38, "c": 4.82}, "sites": [["Os", "4c", 0.1275, 0.25, 0.0869], ["F", "4c", 0.0079, 0.25, 0.7777], ["F", "4c", 0.247, 0.25, 0.3967], ["F", "8d", 0.0117, 0.0947, 0.242], ["F", "8d", 0.2437, 0.0948, 0.9334]], "relaxed_in": "r²SCAN+rVV10", "starting_structure": "a measured one from the Crystallography Open Database"}, "values": {"refractive_index_at_long_wavelengths": 2.01, "electronic_permittivity": 4.04, "refractive_index_at_589_nm": 0.86, "refractive_index_at_589_nm_by_polarisation": {"along a": 0.04, "along b": 1.41, "along c": 1.07}, "birefringence_at_long_wavelengths": 0.263, "birefringence_at_589_nm": 1.375, "abbe_number": null, "onset_of_direct_absorption_at_1_per_μm_eV": 1.66, "onset_above_band_gap_eV": 0.0, "onset_of_direct_absorption_at_10_per_μm_eV": 1.68, "direct_absorption_at_589_nm_per_μm": 0.33, "efficiency_of_an_ideal_solar_cell_0.5_μm_thick_by_direct_absorption_percent": 17.1}, "ground_state": {"method": "r²SCAN+rVV10", "program": "dft", "energy_above_hull_meV_per_atom": 0, "magnetic_order": "antiferromagnetic"}, "notes_on_the_results": {"notes": ["Every transition is moved up by 1.46 eV, which makes the least direct gap 1.66 eV, as in HSE06. That is also its band gap.", "The transition across r²SCAN+rVV10's least direct gap is forbidden or nearly so: its Kane energy 2|p|²/m is under 0.01 eV. No transition at that point up to 3.0 eV higher has a mean Kane energy of 1 eV. But absorption is strong just above that gap, so the transition across the least direct gap doesn't describe the edge.", "The polarisations' onsets lie close together: their spread, from where one reaches 1 per μm to where all do, is 0.01 eV.", "Up to 9 eV, the mean ε₂, smoothed by 0.1 eV, has peaks of 7.6 at 1.8 eV, 0.15 at 3.3 eV and 6.3 at 6.2 eV.", "Light of 589 nm lies above the direct gap, so the index there is the real part of a complex one, which we haven't tested and which can change fast with the wavelength. The mean index doesn't rise from 656 nm to 486, where it is 1.67 and 1.60, so it has no Abbe number.", "Sunlight (AM1.5G) offers 23.8 mA/cm² above the band gap of 1.66 eV, of which a film 500 nm thick on a mirror, with no reflection at its front, absorbs 13.9. With only the radiative loss of a perfect absorber with that gap, a film's efficiency would be 17.1%. That is as uncertain as the absorption near the edge.", "The shift exceeds the gap that it corrects, so the strength of the absorption near the edge is uncertain. Where that absorption is strong, the index is uncertain too, even at long wavelengths. In a magnet one shift for all transitions is crude, and those within an ion's own shell, which colour many such crystals, are missing. Its magnetic order, with its orbitals, has less symmetry than the given structure, and so adds to any difference between polarisations. Domains, or warmth, would average that part out. If p, d or f levels of Os form a band edge, spin–orbit coupling mixes them, which can brighten a weak or forbidden transition, though not one that parity forbids.", "The order of its spins splits polarisations that the given structure makes alike, so the spread of the onsets is unsure, and the birefringence may owe something to that order.", "The remaining notes are on the crystal's structure and ground state.", "Its volume ends 7% smaller than in the measured structure from which it began. The calculation leaves out thermal and zero-point expansion.", "In its magnetic order, a distortion shifts atoms by up to 0.03 Å, which is averaged out in the structure that is given.", "The ground state's band edges weren't searched for again with spin–orbit coupling, so its gap with that may be too wide."]}, "run_times": {"this_property": ["HSE06 single point with band energies (56 atoms, 8 k-points, bands at 6 k-points, spin-polarised): 1.8 min on 32 vCPUs (Intel Xeon).", "r²SCAN+rVV10 single point with independent-particle optics (56 atoms, 120 k-points, 30-point k-mesh for the optics, 433 bands, k·p interpolation between the k-points, spin-polarised): 3.0 min on 16 vCPUs (AMD EPYC).", "r²SCAN+rVV10 single point with independent-particle optics (56 atoms, 120 k-points, 1 k-point for the optics, 104 empty bands, spin-polarised): 5.4 min on 16 vCPUs (Intel Xeon).", "Together these used 3.2 vCPU-hours."]}}